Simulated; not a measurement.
{"material": "amorphous Ge₃₅Se₄₉Te₁₆", "family": "infrared chalcogenide glasses", "design": {"base": "Se", "second": "Ge", "second_percent": 35, "third": "Te", "third_percent": 16, "fourth": null, "fourth_percent": 0}, "nominal_atomic_percent": {"Ge": 35.0, "Se": 49.0, "Te": 16.0}, "method": "One cell of this glass, which learned potentials quenched from the melt and DFT then relaxed. One cell's values scatter about the glass's. The melts were cooled under a load, which was chosen to bring six trial glasses near their measured densities. So fast a quench leaves more disorder than a real glass has, and the composition may really crystallise or unmix. VASP then calculated the cells in r²SCAN+rVV10 at one k-point, without spin. A cell counts as relaxed if no force is over 0.15 eV/Å. A learned potential proposes how the ions follow a strain or a field, and directions in which it slides are pinned. That can leave one cell's modulus a fifth too high. The moduli are Voigt's averages, an upper bound. Neighbours are counted within 0.4 Å of the sum of their covalent radii but not across four-membered rings, and their means are over the atoms. The mean bond length averages each kind of bond's median. The formation energy is from the elements' crystals and molecules, whose runs had their own cutoff and k-meshes, with no correction. The electrons' responses are plain r²SCAN's. The spectrum is of independent electrons on a finer mesh, with the empty bands raised by HSE06's shift. Tauc's line is fitted where α is 100,000 to 400,000 per cm. The index is at 1550 nm, from that spectrum alone. The index leaves out the defects' absorption, below the Tauc gap or under 0.25 eV in r²SCAN. A nearly gapless cell's index can be a fifth from the others'.", "check_against_measurements": {"summary": "Against measurements on chalcogenide films and glasses, this method's mean error, and its root-mean-square error in a change, were: density 3% low and 4% (32 cases, and 1 with no value); Young's modulus 14% low and 20% (32 cases); index 7% high and 11% (18 cases); dielectric constant κ 4% high and 24% (8 cases, and 2 with no value); Tauc gap 22% low and 29% (27 cases). Over amorphous materials of all sorts, they were 1% high and 2% for 50 bond lengths, and 1% high and 13% for 53 coordination numbers. Between like materials the Tauc gap did no better than predicting no change. There were too few cases to judge dielectric constant κ. No formation energy or thermal conductivity was compared.", "properties": {"density": {"bar": "met", "least_change_taken_as_resolved": "10%"}, "Young's modulus": {"bar": "missed, with an error in a change of 20%, against a bar of 13% and 44% for predicting no change", "least_change_taken_as_resolved": "22%"}, "refractive index": {"bar": "missed, with an error in a change of 11%, against a bar of 3.5% and 22% for predicting no change", "least_change_taken_as_resolved": "13%"}, "mean bond length": {"bar": "missed, with an error in a change of 2.7% among films, against a bar of 2% and 22% for predicting no change", "least_change_taken_as_resolved": "4%"}, "mean coordination number": {"bar": "missed, with an error in a change of 13% (15% among films), against a bar of 10% and 69% for predicting no change", "least_change_taken_as_resolved": "17%"}}, "failed": {"Tauc gap, between like materials": "an error in a change of 29%, against a bar of 9% and 24% for predicting no change"}}, "atoms_in_the_cell": {"Ge": 35, "Se": 49, "Te": 16}, "density_g_per_cm3": 4.579, "youngs_modulus_gpa": 18.41, "mean_coordination": 2.72, "mean_bond_length_angstrom": 2.446, "formation_energy_ev_per_atom": -0.137, "static_dielectric_constant": 12.043, "refractive_index": 2.946, "tauc_gap_ev": 1.07, "bulk_modulus_gpa": 14.385, "shear_modulus_gpa": 7.154, "electronic_dielectric_constant": 8.154, "hse06_gap_between_levels_at_gamma_ev": 1.028, "failures": [], "structure_from_the_learned_potential": {"cubic_cell_side_angstrom": 14.44, "positions_angstrom": {"Ge": [[12.369, 6.854, 8.333], [2.285, 11.352, 12.297], [8.783, 5.201, 3.4], [6.833, 13.489, 13.765], [11.959, 2.939, 0.355], [13.797, 2.732, 9.038], [4.229, 2.678, 2.172], [4.128, 8.193, 12.503], [3.929, 8.415, 8.705], [11.3, 14.043, 6.234], [8.008, 0.527, 7.03], [1.811, 1.163, 4.086], [9.111, 11.59, 7.836], [14.085, 12.352, 4.291], [11.94, 8.145, 11.62], [6.473, 2.235, 12.513], [3.055, 12.164, 4.829], [11.821, 4.548, 11.119], [13.854, 7.236, 0.817], [7.17, 9.412, 13.211], [8.222, 8.657, 2.379], [11.881, 5.149, 3.188], [8.22, 2.011, 1.429], [3.436, 3.986, 6.367], [8.377, 12.065, 2.068], [12.364, 0.922, 11.994], [2.523, 6.051, 0.361], [11.168, 13.02, 3.008], [6.232, 10.863, 6.828], [0.772, 4.24, 2.613], [6.32, 2.977, 8.802], [1.358, 6.901, 7.118], [10.83, 10.066, 8.72], [4.447, 13.419, 13.139], [13.011, 11.81, 11.34]], "Se": [[5.046, 9.22, 14.408], [4.202, 1.412, 12.959], [13.665, 1.327, 13.88], [8.719, 8.124, 0.14], [1.104, 12.804, 6.108], [12.809, 11.334, 9.011], [11.267, 13.243, 12.185], [12.902, 3.02, 2.857], [10.449, 5.251, 5.091], [3.584, 5.882, 12.685], [1.831, 2.071, 1.728], [13.808, 5.653, 6.889], [3.122, 13.763, 3.106], [1.738, 8.158, 1.063], [7.147, 3.526, 14.385], [0.878, 9.19, 6.746], [14.142, 4.269, 10.776], [13.566, 6.772, 3.29], [2.612, 5.957, 5.313], [10.623, 2.605, 11.763], [11.523, 6.138, 12.848], [5.343, 4.762, 7.529], [7.579, 3.131, 3.477], [8.321, 11.116, 5.661], [11.905, 11.869, 5.363], [10.178, 5.351, 1.502], [10.741, 5.278, 9.107], [13.416, 0.562, 9.901], [7.166, 6.905, 3.623], [6.458, 4.007, 10.963], [0.404, 4.914, 0.18], [4.948, 12.741, 6.139], [2.921, 10.043, 3.893], [2.504, 6.536, 9.12], [6.648, 10.416, 2.719], [1.984, 9.037, 11.969], [13.655, 7.823, 10.028], [7.075, 11.439, 9.017], [0.731, 12.794, 11.185], [7.892, 0.389, 12.12], [8.486, 2.734, 7.966], [13.483, 13.993, 2.754], [11.175, 8.433, 7.034], [8.295, 11.645, 13.958], [10.007, 13.801, 8.3], [13.289, 0.828, 6.417], [4.246, 12.165, 11.14], [4.097, 2.289, 4.798], [10.304, 1.072, 0.934]], "Te": [[6.64, 14.334, 1.836], [5.048, 0.727, 8.87], [3.0, 1.917, 10.276], [2.272, 10.414, 8.491], [9.68, 9.065, 10.792], [10.507, 8.919, 3.6], [5.362, 8.442, 6.495], [2.637, 12.396, 0.223], [5.764, 8.313, 10.497], [0.391, 10.229, 2.985], [4.072, 5.331, 2.252], [9.614, 0.903, 4.823], [11.898, 2.859, 7.268], [13.119, 9.891, 13.098], [1.68, 2.354, 7.742], [11.809, 10.508, 1.818]]}}, "structure_relaxed_by_dft": {"cubic_cell_side_angstrom": 14.527, "positions_angstrom": {"Ge": [[12.479, 6.915, 8.424], [2.246, 11.463, 12.409], [8.806, 5.18, 3.386], [6.893, 13.544, 13.734], [11.942, 2.923, 0.31], [13.844, 2.681, 9.086], [4.301, 2.67, 2.327], [4.096, 8.329, 12.639], [3.928, 8.508, 8.833], [11.257, 14.089, 6.301], [7.95, 0.424, 7.176], [1.796, 1.142, 4.082], [9.199, 11.629, 8.014], [14.344, 12.49, 4.351], [12.03, 8.11, 11.76], [6.577, 2.254, 12.483], [3.183, 12.307, 4.981], [11.898, 4.526, 11.195], [14.031, 7.215, 0.755], [7.147, 9.347, 13.358], [8.33, 8.615, 2.441], [11.945, 5.117, 3.113], [8.174, 2.067, 1.331], [3.36, 4.076, 6.427], [8.562, 12.207, 1.918], [12.392, 0.896, 12.037], [2.615, 6.016, 0.347], [11.418, 13.402, 3.089], [6.353, 10.893, 6.957], [0.805, 4.203, 2.597], [6.271, 2.983, 8.768], [1.351, 7.019, 7.149], [10.918, 10.107, 8.87], [4.523, 13.542, 13.106], [13.011, 11.815, 11.573]], "Se": [[5.046, 9.255, 0.063], [4.305, 1.468, 12.94], [13.681, 1.328, 13.933], [8.693, 8.056, 0.167], [1.206, 12.993, 6.206], [12.903, 11.34, 9.226], [11.28, 13.303, 12.334], [13.009, 3.006, 2.747], [10.526, 5.228, 5.037], [3.635, 5.991, 12.729], [1.947, 2.042, 1.706], [13.895, 5.748, 6.919], [3.263, 13.87, 3.224], [1.822, 8.077, 1.154], [7.336, 3.626, 14.263], [0.717, 9.284, 6.934], [14.217, 4.2, 10.848], [13.651, 6.726, 3.204], [2.569, 6.031, 5.315], [10.653, 2.583, 11.772], [11.617, 6.083, 12.969], [5.246, 4.842, 7.626], [7.548, 3.146, 3.416], [8.472, 11.085, 5.829], [12.091, 12.015, 5.284], [10.191, 5.295, 1.464], [10.839, 5.317, 9.181], [13.399, 0.504, 9.917], [7.224, 6.903, 3.704], [6.549, 4.011, 10.923], [0.491, 4.877, 0.124], [5.194, 12.801, 6.096], [2.978, 10.089, 4.186], [2.469, 6.637, 9.171], [6.971, 10.507, 2.781], [1.943, 9.154, 12.072], [13.753, 7.833, 10.173], [7.143, 11.521, 9.174], [0.612, 12.882, 11.431], [7.957, 0.371, 12.081], [8.375, 2.741, 7.773], [13.839, 14.022, 2.661], [11.274, 8.505, 7.136], [8.309, 11.64, 13.917], [10.054, 13.888, 8.429], [13.169, 0.922, 6.333], [4.099, 12.316, 11.115], [4.063, 2.36, 4.924], [10.293, 1.083, 0.951]], "Te": [[6.457, 0.107, 1.576], [5.02, 0.72, 8.909], [2.995, 1.957, 10.328], [2.356, 10.557, 8.461], [9.776, 9.074, 10.932], [10.653, 8.928, 3.554], [5.461, 8.472, 6.665], [2.787, 12.529, 0.217], [5.777, 8.535, 10.662], [0.807, 10.56, 2.917], [4.282, 5.322, 2.159], [9.425, 0.568, 4.833], [11.919, 2.967, 7.368], [13.105, 9.853, 13.337], [1.635, 2.329, 7.793], [11.18, 10.896, 1.735]]}}, "run_times": ["melt and quench on a learned NEP in LAMMPS, and an anneal on PET-MAD-S 1.6, 6 runs (100 atoms): 960 to 1,015 s each on 4 vCPUs (AMD EPYC).", "r²SCAN+rVV10 relaxation in VASP, 6 runs (100 atoms): 441 to 1,413 s each on 16 vCPUs (AMD EPYC, Intel Xeon).", "r²SCAN response to a field in VASP, 4 runs (100 atoms): 1,812 to 2,625 s each on 16 vCPUs (AMD EPYC).", "r²SCAN+rVV10 force constants in VASP, 4 runs (100 atoms): 502 to 997 s each on 16 vCPUs (AMD EPYC, Intel Xeon).", "r²SCAN+rVV10 elastic constants in VASP, 6 runs (100 atoms): 728 to 1,623 s each on 16 vCPUs (AMD EPYC, Intel Xeon).", "HSE06 levels in VASP, 4 runs (100 atoms): 201 to 233 s each on 16 vCPUs (AMD EPYC).", "r²SCAN optical spectrum in VASP, 4 runs (100 atoms): 435 to 791 s each on 16 vCPUs (AMD EPYC)."]}